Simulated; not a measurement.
{"formula": "CuAu3Te2", "space_group": "R-3m", "property": "surface energy and band edges", "of": {"face": "(1 0 -1 1)", "termination": "half a plane of Au, with Te at 1.07 Å beneath it as cut"}, "method": {"name": "r²SCAN+rVV10 on a slab", "program": "dft"}, "notes": ["The cut leaves half of one plane on each side, and a face that ends in a whole plane can have very different values.", "The cut breaks 3.4 Au–Te (2.59 Å) bonds per nm², besides 3.4 Cu–Au (2.73 Å) contacts, for the two new faces together.", "The slab is bare and stoichiometric. A learned potential (PET-OMat) chose its cut and starting positions, from which r²SCAN+rVV10 relaxed it, with its middle held.", "The values leave out spin–orbit coupling.", "The remaining notes are on the crystal's structure and ground state.", "r²SCAN+rVV10 puts Cu's and Ag's filled d levels too high, so such a compound's gap is typically 0.6 to 1.1 eV too narrow, and can close.", "With spin–orbit coupling a gap in r²SCAN+rVV10 is usually too narrow, so it needn't be nearer the real one than the gap without."], "caution": "Some of these results are doubtful; see the notes after them.", "structure": {"cell": {"a": 7.945, "c": 8.833}, "sites": [["Cu", "3a", 0, 0, 0], ["Au", "9d", 0.5, 0, 0.5], ["Te", "6c", 0, 0, 0.3023]], "relaxed_in": "r²SCAN+rVV10", "starting_structure": "a calculated one from the Open Quantum Materials Database", "slab": {"atoms": 48, "thickness_A": 21.7, "surface_cell": {"a": 5.45, "b": 10.9, "gamma": 86.4}}}, "values": {"surface_energy_J_per_m2": null, "ionisation_energy_eV": null, "electron_affinity_eV": null}, "ground_state": {"method": "r²SCAN+rVV10", "program": "dft", "energy_above_hull_meV_per_atom": 88, "magnetic_order": "none"}, "notes_on_the_results": {"notes": ["More than 3.5 Å below the face, neighbouring atoms move 0.5 Å against each other as the slab relaxes, so it may no longer be a piece of this crystal. So its figures are unreliable, and none is given as a value."], "on_the_method": {"known_error": "None applies, since it gives no value."}}, "run_times": {"this_property": ["The learned potential PET-OMat, first guess at the structure, which DFT may not use (6 atoms): 11 s on 4 vCPUs (AMD EPYC).", "The learned potential PET-OMat, screening and relaxations of candidate slabs, 3 runs (at most 128 atoms): from 61 s (1 face) to 7.9 min (12 faces) on 16 vCPUs, summing to 10 min.", "r²SCAN+rVV10 relaxation in a fixed cell, 6 runs (cell with vacuum): from 32 s (36 atoms, 6 k-points, 5 steps) to 2.7 min (72 atoms, 9 k-points, 6 steps) on 16 vCPUs, summing to 7.9 min.", "r²SCAN+rVV10 single point, 12 runs: from 6 s (12 atoms, 108 k-points) to 72 s (72 atoms, 12 k-points, cell with vacuum) on 16 vCPUs, summing to 6.5 min.", "r²SCAN+rVV10 single point, 2 runs: 11 s (6 atoms, 81 k-points) and 13 s (12 atoms, 54 k-points) on 4 vCPUs (Intel Xeon).", "r²SCAN+rVV10 single point with band energies, 3 runs (cell with vacuum): from 97 s (48 atoms, 18 k-points, bands at 22 k-points) to 2.0 min (84 atoms, 6 k-points, bands at 14 k-points) on 16 vCPUs (AMD EPYC), summing to 5.3 min.", "r²SCAN+rVV10 single point with band energies, 2 runs (6 atoms, bands at 1 k-point): 6 s (54 k-points) and 7 s (108 k-points) on 4 vCPUs (Intel Xeon).", "HSE06 single point with band energies (6 atoms, 108 k-points, bands at 3 k-points): 59 s on 16 vCPUs (Intel Xeon).", "HSE06 single point (60 atoms, 2 k-points, cell with vacuum): 2.1 min on 16 vCPUs (Intel Xeon).", "Together these used 8.8 vCPU-hours.", "These runs were for 4 cuts of its faces together."]}}